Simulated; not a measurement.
{"formula": "HgV2Te4", "space_group": "C2/m", "property": "electric field gradients and quadrupole couplings", "method": {"name": "r²SCAN+rVV10", "program": "dft", "known_error": "These runs use the DFT code's usual PAW data, as the ground state did."}, "notes": ["The gradients are for atoms at rest. Vzz is the tensor's principal value of largest size. A coupling is the size of eQVzz/h, for the isotope's tabulated quadrupole moment Q (Stone, IAEA, INDC(NDS)-0833, 2021). A site's number counts its element's sites in the structure's order.", "Spin–orbit coupling is left out, which can move the gradients at and beside Hg and Te. In our tests it moved some heavy elements' by next to nothing, and Bi's in Bi₂Se₃ by over half.", "We haven't compared a gradient at Hg with measurement, so the known error doesn't cover it.", "The gradients are those of the magnetic state, whose order, uneven filling of the orbitals or slight distortion can give a site a gradient or an asymmetry that the structure's symmetry forbids. Where it makes a site's atoms differ, the largest is given. An NQR line leaves out the hyperfine field of that order, which would split it.", "The remaining notes are on the crystal's structure and ground state.", "r²SCAN+rVV10 can give a metal moments that are too large, or that the real one lacks, and can choose the wrong order."], "caution": "Some of these results are doubtful; see the notes after them.", "values": {"sites": {"Hg": {"Vzz_1e21_V_per_m2": 17.5, "asymmetry": 0.52, "Vzz_axis": "at 90° to its shortest bond (to Te)", "isotope": "201Hg", "quadrupole_coupling_size_MHz": 164, "highest_NQR_line_MHz": 85.4}, "V": {"Vzz_1e21_V_per_m2": -2.4, "asymmetry": 0.28, "isotope": "51V", "quadrupole_coupling_size_MHz": 3.01, "highest_NQR_line_MHz": 0.641}, "Te1": {"Vzz_1e21_V_per_m2": -10.3, "asymmetry": 0.38}, "Te2": {"Vzz_1e21_V_per_m2": -16.1, "asymmetry": 0.19}}}, "structure": {"cell": {"a": 14.97, "b": 3.824, "c": 6.604, "beta": 88.37}, "sites": [["Hg", "2a", 0, 0, 0], ["V", "4i", 0.2559, 0, 0.2922], ["Te", "4i", 0.1296, 0, 0.5846], ["Te", "4i", 0.3452, 0, 0.9204]], "relaxed_in": "r²SCAN+rVV10", "starting_structure": "a calculated one from the Alexandria database"}, "ground_state": {"method": "r²SCAN+rVV10", "program": "dft", "energy_above_hull_meV_per_atom": 91, "magnetic_order": "antiferromagnetic"}, "notes_on_the_results": {"notes": ["At V, Te1 and Te2, a coarser mesh of k-points may change the gradient by up to a quarter, or by 0.04 × 10²¹ V/m² where it is small."]}, "run_times": {"this_property": ["r²SCAN+rVV10 single point with electric field gradients (14 atoms, 504 k-points, spin-polarised): 2.6 min on 16 vCPUs (Intel Xeon).", "r²SCAN+rVV10 single point with electric field gradients on a coarser k-mesh as a check (14 atoms, 240 k-points, spin-polarised): 45 s on 16 vCPUs (Intel Xeon).", "Together these used 54 vCPU-minutes."]}}